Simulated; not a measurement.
{"material": "amorphous Ta₇₇Ge₁₃Bi₁₀ oxide", "family": "optical oxide films and glasses", "design": {"base": "Ta", "second": "Bi", "second_percent": 10, "third": "Ge", "third_percent": 13, "fourth": null, "fourth_percent": 0}, "nominal_atomic_percent": {"Bi": 3.0, "Ge": 3.9, "O": 70.01, "Ta": 23.09}, "method": "One cell of this glass, which learned potentials quenched from the melt and DFT then relaxed. One cell's values scatter about the glass's. Springs kept the hot anions from pairing. So fast a quench leaves more disorder than a real glass has, and the composition may really crystallise or unmix. VASP then calculated the cells in r²SCAN+rVV10 at one k-point, without spin. A cell counts as relaxed if no force is over 0.15 eV/Å. A learned potential proposes how the ions follow a strain or a field, and directions in which it slides are pinned. That can leave one cell's modulus a fifth too high. The moduli are Voigt's averages, an upper bound. Neighbours are counted within 1.32 times the cation's usual distance to its three nearest anions, and their means are over the cations. The mean bond length averages each kind of bond's median. The formation energy is from the elements' crystals and molecules, whose runs had their own cutoff and k-meshes, with no correction. The electrons' responses are plain r²SCAN's. The spectrum is of independent electrons on a finer mesh, with the empty bands raised by HSE06's shift. Tauc's line is fitted where α is 30,000 to 200,000 per cm, and no gap is given where it ends well below the cells' lowest transitions. The index is at 633 nm, from ε∞ in a finite field, with that spectrum's dispersion.", "check_against_measurements": {"summary": "Against measurements on dense films and bulk glasses of oxides and oxynitrides, this method's mean error, and its root-mean-square error in a change, were: density 1% low and 5% (45 cases); Young's modulus 18% low and 21% (29 cases); index 1% high and 3% (34 cases); dielectric constant κ 3% low and 37% (76 cases); Tauc gap 13% low and 23% (31 cases, and 1 with no value). Over amorphous materials of all sorts, they were 1% high and 2% for 50 bond lengths, and 1% high and 13% for 53 coordination numbers. No formation energy or thermal conductivity was compared.", "properties": {"density": {"bar": "met", "least_change_taken_as_resolved": "12%"}, "Young's modulus": {"bar": "missed, with an error in a change of 21% (23% among films), against a bar of 11% and 64% for predicting no change", "least_change_taken_as_resolved": "26%"}, "refractive index": {"bar": "missed, with an error in a change of 4.1% among films, against a bar of 3.5% and 19% for predicting no change", "least_change_taken_as_resolved": "7%"}, "dielectric constant κ": {"bar": "missed, with an error in a change of 37% (45% among films), against a bar of 15% and 90% for predicting no change", "least_change_taken_as_resolved": "57%"}, "Tauc gap": {"bar": "missed, with an error in a change of 23%, against a bar of 9% and 39% for predicting no change", "least_change_taken_as_resolved": "26%"}, "mean bond length": {"bar": "missed, with an error in a change of 2.7% among films, against a bar of 2% and 22% for predicting no change", "least_change_taken_as_resolved": "4%"}, "mean coordination number": {"bar": "missed, with an error in a change of 13% (15% among films), against a bar of 10% and 69% for predicting no change", "least_change_taken_as_resolved": "17%"}}}, "atoms_in_the_cell": {"Bi": 3, "Ge": 4, "O": 70, "Ta": 23}, "density_g_per_cm3": 6.713, "youngs_modulus_gpa": 54.078, "mean_coordination": 5.3, "mean_bond_length_angstrom": 1.969, "formation_energy_ev_per_atom": -2.727, "static_dielectric_constant": 15.153, "refractive_index": 1.988, "tauc_gap_ev": 4.853, "bulk_modulus_gpa": 37.061, "shear_modulus_gpa": 21.514, "electronic_dielectric_constant": 3.798, "hse06_gap_between_levels_at_gamma_ev": 4.367, "failures": [], "structure_from_the_learned_potential": {"cubic_cell_side_angstrom": 11.598, "positions_angstrom": {"Bi": [[3.415, 8.971, 7.176], [8.173, 5.825, 0.48], [10.639, 7.239, 6.971]], "Ge": [[3.721, 10.018, 1.85], [5.608, 7.653, 2.886], [10.345, 3.365, 7.396], [6.725, 7.116, 7.4]], "O": [[9.941, 10.207, 10.402], [2.864, 7.413, 5.087], [5.279, 2.091, 3.866], [11.524, 11.289, 1.373], [0.014, 10.249, 4.211], [1.486, 1.299, 3.89], [6.633, 6.36, 8.962], [4.769, 9.193, 2.984], [7.337, 4.321, 4.059], [7.367, 7.911, 3.167], [3.092, 7.795, 8.851], [0.278, 6.331, 5.43], [5.062, 10.082, 8.126], [2.097, 10.594, 2.384], [3.202, 6.322, 11.127], [2.456, 0.071, 8.013], [7.694, 11.445, 9.005], [1.198, 7.858, 2.818], [0.557, 0.277, 6.345], [10.39, 4.774, 8.423], [0.301, 2.972, 6.708], [3.159, 1.772, 2.242], [5.463, 4.589, 6.045], [1.445, 5.084, 9.496], [1.625, 2.247, 8.882], [9.588, 0.382, 5.252], [10.046, 9.098, 2.371], [7.751, 3.627, 1.348], [9.791, 1.968, 8.325], [2.861, 4.907, 4.559], [11.032, 4.017, 11.101], [8.062, 4.195, 10.522], [5.248, 6.584, 4.174], [0.151, 2.629, 1.799], [7.222, 3.894, 7.897], [0.134, 9.033, 6.67], [2.016, 1.122, 0.214], [7.545, 8.666, 7.651], [4.427, 4.632, 9.097], [9.368, 9.175, 5.308], [5.856, 5.087, 11.275], [5.088, 7.437, 6.779], [0.53, 8.818, 0.554], [9.657, 6.486, 10.713], [3.825, 11.374, 4.574], [0.768, 5.127, 2.832], [8.773, 1.279, 10.924], [4.446, 11.372, 1.094], [7.881, 1.697, 3.204], [3.006, 6.246, 2.047], [7.702, 6.169, 6.328], [0.572, 6.109, 0.291], [1.609, 10.371, 10.226], [9.785, 5.183, 1.799], [7.32, 2.223, 5.816], [6.874, 11.119, 6.063], [5.547, 6.874, 1.356], [5.158, 4.32, 2.348], [7.702, 10.739, 3.518], [3.202, 8.796, 0.706], [11.484, 0.568, 10.11], [2.987, 5.677, 7.14], [3.72, 3.504, 0.278], [11.577, 7.159, 8.832], [5.983, 1.929, 0.974], [6.176, 2.575, 10.02], [3.917, 1.011, 10.25], [9.95, 10.893, 7.759], [3.095, 2.173, 6.017], [9.357, 3.939, 6.095]], "Ta": [[7.446, 4.196, 6.004], [3.511, 1.454, 4.249], [9.627, 0.379, 9.345], [1.638, 1.663, 7.055], [7.469, 2.533, 11.35], [2.992, 5.89, 8.985], [1.241, 1.157, 2.054], [11.59, 10.414, 11.182], [4.171, 5.856, 5.57], [7.857, 0.737, 4.822], [6.82, 10.396, 7.754], [1.587, 6.289, 4.146], [8.636, 9.199, 3.61], [4.115, 1.612, 0.451], [11.389, 4.51, 1.313], [10.84, 10.578, 6.091], [0.369, 9.552, 2.573], [2.103, 0.638, 9.796], [11.148, 5.632, 9.951], [6.281, 4.486, 9.394], [2.081, 7.274, 0.781], [6.596, 3.113, 2.867], [4.433, 5.233, 0.892]]}}, "structure_relaxed_by_dft": {"cubic_cell_side_angstrom": 11.531, "positions_angstrom": {"Bi": [[3.303, 8.954, 7.095], [8.071, 5.866, 0.504], [10.552, 7.212, 6.944]], "Ge": [[3.738, 9.948, 1.839], [5.586, 7.577, 2.898], [10.316, 3.383, 7.33], [6.673, 7.117, 7.387]], "O": [[9.832, 10.165, 10.342], [2.834, 7.392, 5.097], [5.393, 1.879, 3.865], [11.468, 11.214, 1.347], [0.037, 10.207, 4.19], [1.537, 1.29, 3.888], [6.625, 6.361, 8.959], [4.781, 9.137, 2.995], [7.275, 4.338, 4.033], [7.351, 7.803, 3.143], [2.999, 7.764, 8.797], [0.239, 6.312, 5.385], [4.987, 10.043, 8.063], [2.11, 10.541, 2.35], [3.175, 6.255, 11.082], [2.457, 0.044, 7.902], [7.605, 11.475, 8.951], [1.219, 7.815, 2.782], [0.483, 0.337, 6.326], [10.313, 4.794, 8.359], [0.354, 3.041, 6.638], [3.205, 1.707, 2.235], [5.432, 4.542, 6.072], [1.403, 5.012, 9.473], [1.627, 2.218, 8.808], [9.482, 0.331, 5.175], [9.995, 9.048, 2.344], [7.682, 3.688, 1.345], [9.769, 1.97, 8.241], [2.839, 4.866, 4.542], [10.892, 3.995, 11.046], [8.025, 4.217, 10.461], [5.219, 6.518, 4.186], [0.167, 2.594, 1.788], [7.247, 3.88, 7.87], [0.167, 9.01, 6.664], [2.061, 1.082, 0.201], [7.486, 8.671, 7.604], [4.41, 4.653, 9.033], [9.336, 9.074, 5.284], [5.817, 5.027, 11.241], [5.017, 7.379, 6.777], [0.542, 8.751, 0.536], [9.582, 6.515, 10.677], [3.77, 11.202, 4.619], [0.753, 5.104, 2.812], [8.776, 1.298, 10.881], [4.493, 11.27, 1.051], [7.95, 1.734, 3.127], [2.986, 6.195, 2.062], [7.659, 6.175, 6.305], [0.547, 6.062, 0.291], [1.618, 10.271, 10.137], [9.692, 5.195, 1.822], [7.321, 2.238, 5.782], [6.756, 11.089, 5.984], [5.513, 6.801, 1.363], [5.064, 4.225, 2.388], [7.62, 10.655, 3.458], [3.231, 8.713, 0.708], [11.44, 0.534, 10.021], [2.895, 5.604, 7.106], [3.679, 3.452, 0.277], [0.002, 7.158, 8.823], [5.987, 1.917, 1.004], [6.136, 2.565, 9.987], [3.935, 0.969, 10.144], [9.807, 10.808, 7.695], [3.156, 2.167, 5.966], [9.346, 3.966, 6.016]], "Ta": [[7.426, 4.202, 5.977], [3.562, 1.362, 4.246], [9.526, 0.384, 9.271], [1.648, 1.685, 6.971], [7.455, 2.545, 11.299], [2.928, 5.864, 8.95], [1.279, 1.135, 2.044], [11.51, 10.35, 11.084], [4.139, 5.802, 5.593], [7.758, 0.751, 4.728], [6.732, 10.398, 7.694], [1.576, 6.253, 4.129], [8.58, 9.128, 3.587], [4.138, 1.573, 0.412], [11.275, 4.471, 1.322], [10.751, 10.52, 6.05], [0.365, 9.511, 2.544], [2.114, 0.587, 9.696], [11.058, 5.631, 9.921], [6.263, 4.48, 9.343], [2.045, 7.236, 0.791], [6.569, 3.091, 2.85], [4.375, 5.17, 0.912]]}}, "run_times": ["melt and quench on the learned potential PET-MAD-S 1.6 (with VASP's single points, to correct its pressure), 6 runs (100 atoms): 6,900 to 13,966 s each on 4 vCPUs (AMD EPYC).", "r²SCAN+rVV10 relaxation in VASP, 6 runs (100 atoms): 484 to 2,415 s each on 16 vCPUs (AMD EPYC, Intel Xeon).", "r²SCAN response to a field in VASP, 4 runs (100 atoms): 1,227 to 3,247 s each on 16 vCPUs (AMD EPYC, Intel Xeon).", "r²SCAN response to a field in VASP (again, by damped steps, as the Born charges had missed their sum rule), 4 runs (100 atoms): 2,726 to 4,294 s each on 16 vCPUs (AMD EPYC, Intel Xeon).", "r²SCAN+rVV10 force constants in VASP, 4 runs (100 atoms): 1,037 to 1,305 s each on 16 vCPUs (AMD EPYC, Intel Xeon).", "r²SCAN+rVV10 elastic constants in VASP, 6 runs (100 atoms): 1,470 to 1,973 s each on 16 vCPUs (AMD EPYC, Intel Xeon).", "HSE06 levels in VASP, 4 runs (100 atoms): 223 to 503 s each on 16 vCPUs (AMD EPYC).", "r²SCAN optical spectrum in VASP, 4 runs (100 atoms): 553 to 1,325 s each on 16 vCPUs (AMD EPYC, Intel Xeon)."]}